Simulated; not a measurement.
{"formula": "Y2Zn7Ga", "space_group": "P-4m2", "property": "orbital make-up of the electronic states", "method": {"name": "r²SCAN, with Löwdin's projections of the states", "program": "our DFT code", "known_error": "In our tests on 61 crystals, our DFT code and VASP agreed within 0.05 eV on a centre and 1 point on a share nine times in ten, but another choice of orbitals often changes a share by 10 to 60% of itself, and typically moves a centre by 0.1 eV, or by 0.3 for an early metal's d and 0.7 for a metal's p."}, "notes": ["Our DFT code projects the states on free atoms' orbitals, made orthogonal by Löwdin's method, and our own script averages over energy, so counts and shares are approximate.", "A shell's centre is the mean energy of the middle 80% of its filled states, over all its element's atoms, and its marks are the means around their 10% and 90% points. Its count includes its share of the bonds, so a formally empty shell has one too.", "In our tests against measurement (in arXiv:1505.05245 and arXiv:2007.11150), r²SCAN put the d states of Zn and Cd 1.6 to 3.2 eV too high.", "Energies are from the Fermi level, and states are counted down to −17 eV. A shell may have gaps between its marks, so its centre is a mean and needn't be a level. Weight in a distant band can pull a mark far out, and the centre too.", "Densities of states are of both spins, and are converged to about 5%, except beside narrow peaks and in dips. Those at the Fermi level are averaged over about 0.1 eV, so beside a steep edge they take in its tail.", "The rest of the states lies in shells that aren't named, such as most elements' outer s, or in no orbital, as between the atoms. Most metals' empty p shells aren't projected on, so their neighbours' counts and shares take in part of that weight.", "The d shell of Y is wide enough to take in part of the neighbours' states, so its weight in the filled states and at the Fermi level can be too high."], "values": {"filled_shells": {"Y 4d": {"electrons_per_atom": 2.6, "centre_eV": -1.95, "lower_mark_eV": -6.3, "upper_mark_eV": -0.2}, "Zn 3d": {"electrons_per_atom": 10.0, "centre_eV": -7.46, "lower_mark_eV": -8.0, "upper_mark_eV": -6.8}, "Ga 4s": {"electrons_per_atom": 1.5, "centre_eV": -6.69, "lower_mark_eV": -9.5, "upper_mark_eV": -2.6}, "Ga 4p": {"electrons_per_atom": 3.3, "centre_eV": -3.0, "lower_mark_eV": -7.2, "upper_mark_eV": -0.7}}, "states_at_the_fermi_level_per_eV_per_atom": 0.45, "mean_states_per_eV_per_atom_in_ranges_from_the_fermi_level": {"−1.5 to 0 eV": 0.47, "−0.3 to 0 eV": 0.45, "0 to 0.3 eV": 0.38, "0 to 1.5 eV": 0.27}, "shares_at_the_fermi_level_percent": {"Y 4d": 53, "Ga 4p": 7, "Zn 3d": 2, "Ga 4s": 1, "the rest": 37}, "states_at_the_fermi_level_per_eV_per_atom_of_its_element": {"Y 4d": 1.21, "Zn 3d": 0.013, "Ga 4s": 0.03, "Ga 4p": 0.33}}, "structure": {"cell": {"a": 4.122, "c": 10.423}, "sites": [["Y", "2g", 0, 0.5, 0.2486], ["Zn", "1a", 0, 0, 0], ["Zn", "1b", 0.5, 0.5, 0], ["Zn", "1c", 0.5, 0.5, 0.5], ["Zn", "2g", 0, 0.5, 0.6375], ["Zn", "2g", 0, 0.5, 0.8664], ["Ga", "1d", 0, 0, 0.5]], "relaxed_in": "r²SCAN", "starting_structure": "a calculated one from the Alexandria database"}, "ground_state": {"method": "r²SCAN", "program": "our DFT code", "energy_above_hull_meV_per_atom": 30, "magnetic_order": "none"}, "notes_on_the_results": {"notes": ["Within 1.5 eV of the Fermi level the density of states, per eV and atom and averaged over about 0.1 eV, is highest (0.55) at −1.05 eV. It stays above half of that from −2.48 to +0.88 eV, which reaches beyond those 1.5 eV. Within 1.5 eV of the Fermi level it is lowest (0.17) at +1.25 eV."]}, "run_times": {"this_property": ["Our DFT code, r²SCAN single point with density of states (10 atoms, 324 k-points, 1,792-point k-mesh for the density of states): 28 s on 16 vCPUs (AMD EPYC)."]}}